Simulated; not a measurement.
{"formula": "Ba3InSe4Cl", "space_group": "I4/mcm", "property": "infrared spectrum", "method": {"name": "r²SCAN+rVV10, from the harmonic vibrations at Γ and the Born charges, with the response to a field in r²SCAN", "program": "dft", "known_error": "In our tests of r²SCAN on 200 measured infrared and Raman lines of 41 crystals, half of the frequencies were within 1.6% and nine in ten within 7%, soft ones worst, but no intensity was compared with a measurement."}, "notes": ["By symmetry, the optical modes are 3A1g + 2B1g + 4B2g + 6Eg, seen in Raman spectra alone; 5A2u + 8Eu, seen in infrared spectra alone; and 2A1u + 3A2g + 3B1u + B2u, seen in neither.", "Only a few kinds of bond are examined in naming a mode's motion, so it may also stretch others.", "The lines are at their harmonic, transverse frequencies. Stability away from Γ wasn't calculated. Intensities are areas, averaged over directions and for a mole of the formula as it's written. A relative one has the largest as 100, and is null where symmetry forbids the line. Brackets give the direction of the field that is absorbed. Only the main shares of the kinetic energy are given.", "The remaining notes are on the crystal's structure and ground state.", "The gap in r²SCAN+rVV10 is typically 20 to 30% too narrow, by our tests."], "caution": "Some of these results are doubtful; see the notes after them.", "values": {"infrared_active_lines": 13, "strongest_line_cm-1": 87, "its_intensity_km_per_mol": 358, "total_intensity_km_per_mol": 1711, "highest_polar_longitudinal_frequency_cm-1": 263, "lines": [{"frequency_cm-1": 19, "symmetry": "A2u (∥ c)", "relative_intensity": 20, "raman_active": false, "kinetic_energy": "Ba 66%, Cl 28%"}, {"frequency_cm-1": 40, "symmetry": "A2g", "relative_intensity": null, "raman_active": false, "kinetic_energy": "Ba 98%"}, {"frequency_cm-1": 47, "symmetry": "Eg", "relative_intensity": null, "raman_active": true, "kinetic_energy": "Ba 41%, In 35%, Se 25%"}, {"frequency_cm-1": 51, "symmetry": "A1u", "relative_intensity": null, "raman_active": false, "kinetic_energy": "Cl 62%, Se 38%"}, {"frequency_cm-1": 58, "symmetry": "Eg", "relative_intensity": null, "raman_active": true, "kinetic_energy": "Ba 92%"}, {"frequency_cm-1": 59, "symmetry": "Eu (⊥ c)", "relative_intensity": 5, "raman_active": false, "kinetic_energy": "Se 58%, Ba 37%", "motion": "turns InSe₄ groups"}, {"frequency_cm-1": 61, "symmetry": "B1g", "relative_intensity": null, "raman_active": true, "kinetic_energy": "Ba 77%, Se 23%"}, {"frequency_cm-1": 62, "symmetry": "B2u", "relative_intensity": null, "raman_active": false, "kinetic_energy": "Se 100%", "motion": "turns InSe₄ groups"}, {"frequency_cm-1": 62, "symmetry": "Eu (⊥ c)", "relative_intensity": 19, "raman_active": false, "kinetic_energy": "Ba 90%"}, {"frequency_cm-1": 73, "symmetry": "A2g", "relative_intensity": null, "raman_active": false, "kinetic_energy": "Se 98%", "motion": "turns InSe₄ groups"}, {"frequency_cm-1": 74, "symmetry": "B1u", "relative_intensity": null, "raman_active": false, "kinetic_energy": "Ba 66%, Se 34%"}, {"frequency_cm-1": 76, "symmetry": "Eg", "relative_intensity": null, "raman_active": true, "kinetic_energy": "Se 92%", "motion": "turns InSe₄ groups"}, {"frequency_cm-1": 77, "symmetry": "B1g", "relative_intensity": null, "raman_active": true, "kinetic_energy": "Se 77%, Ba 23%", "motion": "bends InSe₄ groups"}, {"frequency_cm-1": 78, "symmetry": "B2g", "relative_intensity": null, "raman_active": true, "kinetic_energy": "Se 39%, In 37%, Ba 24%", "motion": "shifts InSe₄ groups"}, {"frequency_cm-1": 85, "symmetry": "Eu (⊥ c)", "relative_intensity": 30, "raman_active": false, "kinetic_energy": "Ba 44%, Se 40%"}, {"frequency_cm-1": 87, "symmetry": "Eu (⊥ c)", "relative_intensity": 100, "raman_active": false, "kinetic_energy": "Se 66%, Ba 18%", "motion": "bends InSe₄ groups"}, {"frequency_cm-1": 92, "symmetry": "A2u (∥ c)", "relative_intensity": 66, "raman_active": false, "kinetic_energy": "Se 57%, Ba 16%", "motion": "bends InSe₄ groups"}, {"frequency_cm-1": 95, "symmetry": "Eg", "relative_intensity": null, "raman_active": true, "kinetic_energy": "Se 68%, Ba 28%"}, {"frequency_cm-1": 96, "symmetry": "A2u (∥ c)", "relative_intensity": 4, "raman_active": false, "kinetic_energy": "Cl 53%, Se 27%, Ba 16%"}, {"frequency_cm-1": 97, "symmetry": "B1u", "relative_intensity": null, "raman_active": false, "kinetic_energy": "Se 68%, Ba 32%", "motion": "bends InSe₄ groups"}, {"frequency_cm-1": 98, "symmetry": "A2g", "relative_intensity": null, "raman_active": false, "kinetic_energy": "Ba 100%"}, {"frequency_cm-1": 106, "symmetry": "A1g", "relative_intensity": null, "raman_active": true, "kinetic_energy": "Ba 91%"}, {"frequency_cm-1": 113, "symmetry": "Eu (⊥ c)", "relative_intensity": 9, "raman_active": false, "kinetic_energy": "Ba 56%, In 27%"}, {"frequency_cm-1": 114, "symmetry": "A1u", "relative_intensity": null, "raman_active": false, "kinetic_energy": "Se 62%, Cl 38%", "motion": "bends InSe₄ groups"}, {"frequency_cm-1": 118, "symmetry": "B2g", "relative_intensity": null, "raman_active": true, "kinetic_energy": "Se 90%", "motion": "bends InSe₄ groups"}, {"frequency_cm-1": 121, "symmetry": "Eg", "relative_intensity": null, "raman_active": true, "kinetic_energy": "Se 41%, Ba 32%, In 27%"}, {"frequency_cm-1": 121, "symmetry": "A1g", "relative_intensity": null, "raman_active": true, "kinetic_energy": "Se 94%", "motion": "bends InSe₄ groups"}, {"frequency_cm-1": 136, "symmetry": "A2u (∥ c)", "relative_intensity": 18, "raman_active": false, "kinetic_energy": "Ba 55%, In 24%, Se 20%"}, {"frequency_cm-1": 143, "symmetry": "B2g", "relative_intensity": null, "raman_active": true, "kinetic_energy": "Ba 74%, In 18%"}, {"frequency_cm-1": 149, "symmetry": "Eu (⊥ c)", "relative_intensity": 43, "raman_active": false, "kinetic_energy": "Cl 92%"}, {"frequency_cm-1": 157, "symmetry": "Eu (⊥ c)", "relative_intensity": 12, "raman_active": false, "kinetic_energy": "Cl 91%"}, {"frequency_cm-1": 219, "symmetry": "B1u", "relative_intensity": null, "raman_active": false, "kinetic_energy": "Se 98%", "motion": "stretches In–Se symmetrically"}, {"frequency_cm-1": 221, "symmetry": "A1g", "relative_intensity": null, "raman_active": true, "kinetic_energy": "Se 97%", "motion": "stretches In–Se symmetrically"}, {"frequency_cm-1": 225, "symmetry": "Eg", "relative_intensity": null, "raman_active": true, "kinetic_energy": "Se 67%, In 33%", "motion": "stretches In–Se antisymmetrically"}, {"frequency_cm-1": 231, "symmetry": "Eu (⊥ c)", "relative_intensity": 86, "raman_active": false, "kinetic_energy": "Se 69%, In 27%", "motion": "stretches In–Se antisymmetrically"}, {"frequency_cm-1": 243, "symmetry": "A2u (∥ c)", "relative_intensity": 66, "raman_active": false, "kinetic_energy": "Se 58%, In 41%", "motion": "stretches In–Se antisymmetrically"}, {"frequency_cm-1": 243, "symmetry": "B2g", "relative_intensity": null, "raman_active": true, "kinetic_energy": "Se 64%, In 36%", "motion": "stretches In–Se antisymmetrically"}]}, "structure": {"cell": {"a": 8.527, "c": 15.142}, "sites": [["Ba", "4a", 0, 0, 0.25], ["Ba", "8h", 0.1527, 0.6527, 0], ["In", "4b", 0, 0.5, 0.25], ["Se", "16l", 0.1627, 0.6627, 0.3575], ["Cl", "4c", 0, 0, 0]], "relaxed_in": "r²SCAN+rVV10", "starting_structure": "a measured one from the Crystallography Open Database"}, "ground_state": {"method": "r²SCAN+rVV10", "program": "dft", "energy_above_hull_meV_per_atom": 0, "magnetic_order": "none"}, "notes_on_the_results": {"notes": ["The second strongest line, at 231 cm⁻¹, is 86% as strong as the strongest, so a small error could make them change places.", "The Born charges, as means over directions and each element's atoms, are 2.72 for Ba, 2.70 for In, −2.30 for Se and −1.64 for Cl. A line's dipole needn't follow from the mean Born charges, since their principal values run from −2.95 to −1.91 for Se.", "The polar mode at 19 cm⁻¹ is so soft that a small error in the forces would move it far.", "The lowest vibration at Γ, at 19 cm⁻¹, is too near zero to tell whether the crystal would distort."]}, "run_times": {"this_property": ["r²SCAN+rVV10 finite-difference Γ-point phonons with their ground state (18 atoms, 32 k-points): 1.8 min on 16 vCPUs (AMD EPYC).", "r²SCAN DFPT permittivity and Born charges with their ground state (18 atoms, 32 k-points, further k-points of its own for the field's response): 30 s on 16 vCPUs (AMD EPYC).", "Together these used 36 vCPU-minutes."]}}